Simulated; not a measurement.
{"formula": "BiGaTeO6", "space_group": "P312", "property": "point defect", "of": {"defect": "O vacancy"}, "method": {"name": "r²SCAN supercell at one k-point, searched from several starting structures in PBEsol, corrected for its size, and set against HSE06's band edges", "program": "VASP 6.6.1, with our DFT code for the band edges and the permittivity, and pydefect 0.10.1 for the correction", "known_error": "Seven anion vacancies' levels were 0.6 eV from measured ones on average; formation energies were 0.5 eV off for Schottky and Frenkel pairs, nearly all in halides, and a like calculation of neutral oxygen vacancies was 0.8 eV off."}, "notes": ["Charges from +2 to 0 were calculated, in a supercell of 72 atoms whose images lie 10.0 Å apart. There, at one mean-value k-point, away from Γ, VASP relaxed six defect structures with PBEsol, and then, with r²SCAN, the best at each charge that the defect held. A relaxation stops, often at its first step in the second functional, once it is predicted to gain under 4 meV more in the first or 8 meV in the second, and that gain is counted. One that runs out of steps may have up to 50 meV left. The size correction (after Kumagai and Oba) uses a static permittivity of 22 to 29 by axis.", "In such a compound of Bi, HSE06's gap may be too wide as well as too narrow, and the levels' depths err with it. The edges' error also passes into the formation energies of charged states, and of those with a shallow or localised carrier.", "The remaining notes are on the crystal's structure and ground state.", "With spin–orbit coupling a gap in r²SCAN is usually too narrow, so it needn't be nearer the real one than the gap without."], "caution": "Some of these results are doubtful; see the notes after them.", "values": {"host_band_gap_eV": 3.58, "stable_charges": [2, 0], "further_charges_may_be_stable": true, "transition_levels": [{"charges": "+2/0", "above_valence_band_eV": 1.22, "below_conduction_band_eV": 2.37}], "formation_energy_with_fermi_level_at_valence_band_top_eV": {"+2": -1.05, "+1": 0.33, "0": 1.38}, "formation_energy_with_fermi_level_in_mid_gap_eV": 1.38, "growth_for_these_energies": {"favours_the_defect": "most", "chemical_potentials_from_elements_at_0_K_eV": {"O": -1.42}, "in_equilibrium_with": ["solid Ga₂O₃ from the Materials Project", "solid Bi₂O(TeO₃)₂ from the Materials Project"]}, "opposite_growth": {"chemical_potentials_from_elements_at_0_K_eV": {"O": -1.1}, "in_equilibrium_with": ["O₂ gas at 1000 K and 1 bar"], "adds_to_formation_energy_eV": 0.32}, "capture_of_a_carrier": {"charge_before": 2, "captures": "electron", "zero_phonon_line_eV": 2.2, "relaxation_energy_eV": 1.54, "mean_phonon_energy_meV": 44, "huang_rhys_factor": 35.0, "classical_barrier_to_nonradiative_capture_eV": 0.07, "emission_peak_if_radiative_eV": null, "emission_width_at_300_K_eV": null}}, "structure": {"cell": {"a": 5.163, "c": 5.01}, "sites": [["Bi", "1a", 0, 0, 0], ["Ga", "1d", "1/3", "2/3", 0.5], ["Te", "1f", "2/3", "1/3", 0.5], ["O", "6l", 0.3741, 0.0073, 0.2854]], "relaxed_in": "r²SCAN", "starting_structure": "a calculated one from the Open Quantum Materials Database"}, "ground_state": {"method": "r²SCAN", "program": "our DFT code", "energy_above_hull_meV_per_atom": 0, "magnetic_order": "none"}, "notes_on_the_results": {"notes": ["Aligned by the mean electrostatic potential, HSE06's valence-band top lies 0.50 eV below r²SCAN's, and its conduction-band bottom 0.27 eV above r²SCAN's, whose gap is 2.81 eV with the supercell's settings. These values leave out spin–orbit coupling, which narrows the ground state's gap by 0.53 eV. Unless it is said below, a deep level stays put while those edges move, so its depth changes by that edge's shift.", "The level (+2/0) takes more than one electron at once (negative U), and there the charge +1 lies 0.17 eV higher.", "At a charge of +2, its nearest Te (at first 1.93 Å away) moves about 0.25 Å outwards, and its nearest Ga (at first 1.98 Å away) moves about 0.25 Å outwards. At a charge of 0, its nearest Te (at first 1.93 Å away) moves about 0.2 Å inwards, and its nearest Ga (at first 1.98 Å away) moves about 0.3 Å outwards.", "At a charge of +2 the defect can capture an electron from the conduction-band bottom, which frees 2.20 eV. The atoms then move, by 4.9 amu^½ Å in mass-weighted distance, and give 1.54 eV to phonons, so the emission peaks at 0.66 eV. Of that relaxation, 0.28 eV is the correction for the cell's size, mostly for the ions' polarisation beyond it. The motion and its forces are only those within the cell. By the forces that set off that motion, the phonons' mean energy is 44 meV, and so the Huang–Rhys factor is 35. That makes the band 0.61 eV wide at half its height in the cold, and 0.74 eV at 300 K. The two states' parabolas cross 0.07 eV up, which is the classical barrier to capture without light. Any error in HSE06's gap passes into these energies. This capture is at the level (+2/+1), 1.39 eV above the valence-band top and 2.20 eV below the conduction-band bottom. That isn't among the levels above, since the state at a charge of +1 misses being stable by 0.17 eV where it comes nearest. In that state, with one unpaired electron and 85% of the atoms' spin on one Te and four O, its nearest Te (at first 1.93 Å away) moves by under 0.05 Å on average, and its nearest Ga (at first 1.98 Å away) moves about 0.3 Å outwards. Stiff modes rule the phonons' mean energy, so the Huang–Rhys factor is a lower bound. By these energies so much of what the capture frees goes to phonons that it would hardly give light, so its peak and width are only for information. The electron is taken from its band's edge, though by this method it first traps itself in this crystal, by 0.61 eV, which would lower the zero-phonon line by as much. In our tests in GaN, this method's emission peaks were 0.15 to 0.9 eV too low.", "No run was made at a negative charge, since the search stops where PBEsol shows no level of the defect's own for more electrons, so such a state isn't ruled out.", "O₂ is taken as no richer than at 1000 K and 1 bar, and all else is at 0 K. With the Fermi level less than 0.53 eV above the valence-band top its energy is below zero, so it would form until it had pushed the Fermi level back.", "The remaining notes are on the crystal's structure and ground state.", "Without spin–orbit coupling, a wide gap in r²SCAN of an oxide of Bi is typically within about 10% of the measured edge of absorption."]}, "run_times": {"this_property": ["Our DFT code, r²SCAN single point (9 atoms, 96 k-points): 7 s on 4 vCPUs (AMD EPYC).", "Our DFT code, HSE06 single point with band energies (9 atoms, 96 k-points, bands at 3 k-points): 39 s on 16 vCPUs (AMD EPYC).", "Our DFT code, r²SCAN single point with band energies (9 atoms, 6×6×6 k-mesh, bands at 4 k-points): 10 s on 4 vCPUs (AMD EPYC).", "Our DFT code, r²SCAN DFPT Γ-point phonons, permittivity and Born charges with their ground state (9 atoms, 96 k-points, further k-points of its own for the field's response): 17 s on 16 vCPUs (AMD EPYC).", "pydefect, finite-size charge corrections, 8 runs: 2 to 3 s each on 4 vCPUs, summing to 17 s.", "Its runs, timed or not, include those on the perfect crystal, and any on an element, but not those behind its hull of competing phases."]}}